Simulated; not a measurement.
{"formula": "IrPt2Ag", "space_group": "R-3m", "property": "electric field gradients and quadrupole couplings", "method": {"name": "r²SCAN", "program": "dft", "known_error": "These runs use's own PAW data, which differ from the ground state's."}, "notes": ["The gradients are for atoms at rest. Vzz is the tensor's principal value of largest size. A coupling is the size of eQVzz/h, for the isotope's tabulated quadrupole moment Q (Stone, IAEA, INDC(NDS)-0833, 2021).", "Spin–orbit coupling is left out, which can move the gradients at and beside Ir and Pt. In our tests it moved some heavy elements' by next to nothing, and Bi's in Bi₂Se₃ by over half.", "We haven't compared a gradient at Pt with measurement, so the known error doesn't cover it."], "caution": "Some of these results are doubtful; see the notes after them.", "structure": {"cell": {"a": 2.766, "c": 27.83}, "sites": [["Ir", "3a", 0, 0, 0], ["Pt", "6c", 0, 0, 0.2533], ["Ag", "3b", 0, 0, 0.5]], "relaxed_in": "r²SCAN", "starting_structure": "a calculated one from the Alexandria database"}, "values": {"sites": {"Ir": {"Vzz_1e21_V_per_m2": 2.79, "asymmetry": 0.0, "Vzz_axis": "along c", "isotope": "191Ir", "quadrupole_coupling_size_MHz": 55.0, "highest_NQR_line_MHz": 27.5}, "Pt": {"Vzz_1e21_V_per_m2": -4.04, "asymmetry": 0.0}, "Ag": {"Vzz_1e21_V_per_m2": -3.8, "asymmetry": 0.0}}}, "ground_state": {"method": "r²SCAN", "program": "dft", "energy_above_hull_meV_per_atom": 92, "magnetic_order": "none"}, "notes_on_the_results": {"notes": ["By Löwdin's projections in the DFT code, Ir's d orbitals hold 7.89 electrons, and dxy + dx²−y² − (dxz + dyz)/2 − dz² is +0.01, with z along the axis of Vzz. These counts move charge from anions to cations, so they compare only between sites with like neighbours, and to about 0.03 electron. A positive imbalance makes Vzz more positive, but uneven p orbitals, which aren't counted, often outweigh it.", "The gradient at Pt is what is left of large parts that cancel.", "The gradient at Ir is less sure than the known error says.", "At Pt and Ag, a coarser mesh of k-points may change the gradient by up to a quarter, or by 0.04 × 10²¹ V/m² where it is small."]}, "run_times": {"this_property": ["r²SCAN single point with electric field gradients (4 atoms, 16,000 k-points): 48 s on 4 vCPUs (Intel Xeon).", "r²SCAN single point with electric field gradients on a coarser k-mesh as a check (4 atoms, 6,912 k-points): 66 s on 4 vCPUs (Intel Xeon).", "r²SCAN single point (4 atoms, 3,456 k-points): 29 s on 4 vCPUs (Intel Xeon).", "Together these used 9.5 vCPU-minutes."]}}